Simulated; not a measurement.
{"formula": "CaPdAu", "space_group": "Imma", "property": "orbital make-up of the electronic states", "method": {"name": "r²SCAN, with Löwdin's projections of the states", "program": "our DFT code", "known_error": "In our tests on 61 crystals, our DFT code and VASP agreed within 0.05 eV on a centre and 1 point on a share nine times in ten, but another choice of orbitals often changes a share by 10 to 60% of itself, and typically moves a centre by 0.1 eV, or by 0.3 for an early metal's d and 0.7 for a metal's p."}, "notes": ["Our DFT code projects the states on free atoms' orbitals, made orthogonal by Löwdin's method, and our own script averages over energy, so counts and shares are approximate.", "A shell's centre is the mean energy of the middle 80% of its filled states, over all its element's atoms, and its marks are the means around their 10% and 90% points. Its count includes its share of the bonds, so a formally empty shell has one too.", "Energies are from the Fermi level, and states are counted down to −12 eV. A shell may have gaps between its marks, so its centre is a mean and needn't be a level. Weight in a distant band can pull a mark far out, and the centre too.", "Densities of states are of both spins, and are converged to about 5%, except beside narrow peaks and in dips. Those at the Fermi level are averaged over about 0.1 eV, so beside a steep edge they take in its tail.", "The empty d shell of Ca is projected on for the shares, and not for the counts.", "The d shell of Ca is wide enough to take in part of the neighbours' states, so its weight at the Fermi level can be too high.", "These states are calculated without spin–orbit coupling, which would split Au 5d."], "caution": "Some of these results are doubtful; see the notes after them.", "values": {"filled_shells": {"Pd 4d": {"electrons_per_atom": 9.5, "centre_eV": -2.78, "lower_mark_eV": -4.9, "upper_mark_eV": -1.5}, "Au 5d": {"electrons_per_atom": 9.7, "centre_eV": -4.92, "lower_mark_eV": -6.0, "upper_mark_eV": -2.8}}, "states_at_the_fermi_level_per_eV_per_atom": 0.29, "mean_states_per_eV_per_atom_in_ranges_from_the_fermi_level": {"−1.5 to 0 eV": 0.4, "−0.3 to 0 eV": 0.31, "0 to 0.3 eV": 0.32, "0 to 1.5 eV": 0.48}, "shares_at_the_fermi_level_percent": {"Ca 3d": 23, "Pd 4d": 16, "Au 5d": 7, "the rest": 54}, "states_at_the_fermi_level_per_eV_per_atom_of_its_element": {"Ca 3d": 0.2, "Pd 4d": 0.14, "Au 5d": 0.058}}, "structure": {"cell": {"a": 5.533, "b": 5.549, "c": 7.77}, "sites": [["Ca", "4e", 0, 0.25, 0.627], ["Pd", "4a", 0, 0, 0], ["Au", "4c", 0.25, 0.25, 0.25]], "relaxed_in": "r²SCAN", "starting_structure": "a calculated one from the Alexandria database"}, "ground_state": {"method": "r²SCAN", "program": "our DFT code", "energy_above_hull_meV_per_atom": 2, "magnetic_order": "none"}, "notes_on_the_results": {"notes": ["Within 1.5 eV of the Fermi level the density of states, per eV and atom and averaged over about 0.1 eV, is highest (0.65) at +1.30 eV. Within 1.5 eV of the Fermi level it is lowest (0.29) at −0.05 eV.", "The rest of the states lies in shells that aren't named, such as most elements' outer s, or in no orbital, as between the atoms. At the Fermi level it is so large that the named shells are a poor description. Most metals' empty p shells aren't projected on, so their neighbours' counts and shares take in part of that weight."]}, "run_times": {"this_property": ["Our DFT code, r²SCAN single point with density of states, 2 runs (6 atoms, 9×9×9 k-mesh, 17×17×17 k-mesh for the density of states): 19 to 28 s each on 16 vCPUs (AMD EPYC).", "Of these, the runs added for the analysis of the shells (methods run: r²SCAN) used 5.1 vCPU-minutes.", "Of these, the runs added for the analysis of the Fermi level (methods run: r²SCAN) used 7.5 vCPU-minutes.", "A calculation may also rest on runs that weren't added for it."]}}